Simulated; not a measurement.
{"series": "Y adatoms on bare faces of compounds and semiconductors", "what_changes": "the substrate", "about": "These values are gathered from the members' own records, and the series may have further members that aren't given here. A pair of members is compared in the methods that have both. The methods disagree on it if two put it in opposite orders, each by more than any stated margin, and it's otherwise too close to tell if one is within that margin. Signs are counted likewise. A percentage is null where the mean size is within the margin. Agreement between methods doesn't show that they're right.", "quantities": [{"quantity": "barrier for hopping, in the easiest direction, in eV", "methods_and_checks": ["Plane-wave PAW in the DFT code. Sites and paths were searched on a learned potential that was corrected to each member's first method, and were converged in every semilocal one, while any hybrid's values are single points. A barrier for hopping is the highest saddle on the lowest route that was found from the adatom's lowest site to a copy of it, less that site's energy. On flat faces, mostly of metals, r²SCAN+rVV10's barriers have a median error of 26% against 87 measurements, which misses our mark of 20%. Only 9 of them weren't on metals."], "members": [{"member": "bare AlN(10-10)", "note": "Its own record lists a doubt.", "r²SCAN+rVV10": 0.82, "rev-vdW-DF2": 0.739, "PBEsol": 0.829, "HSE06": 0.673}, {"member": "bare CoSi₂(111), ending in a Si–Co–Si trilayer", "r²SCAN+rVV10": 0.998, "rev-vdW-DF2": 0.867, "RPBE": 0.923}, {"member": "bare GaAs(110)", "note": "Its own record lists a doubt.", "r²SCAN+rVV10": 1.122, "rev-vdW-DF2": 0.773, "PBEsol": 0.84, "HSE06": 1.115}, {"member": "bare GaN(10-10)", "note": "Its own record lists a doubt, and the adatom is only metastable on the surface. A rearranged structure has an adsorption energy of -6.55 eV in r²SCAN+rVV10.", "r²SCAN+rVV10": 0.877, "rev-vdW-DF2": 0.897, "PBEsol": 0.966, "HSE06": 0.848}, {"member": "bare MgO(100)", "note": "Its own record lists a doubt.", "r²SCAN+rVV10": 0.722, "rev-vdW-DF2": 0.714, "PBEsol": 0.713, "HSE06": 0.753}, {"member": "bare NiAl(110)", "r²SCAN+rVV10": 0.298, "rev-vdW-DF2": 0.312, "RPBE": 0.292}, {"member": "bare RuAl(110)", "note": "Its own record lists a doubt.", "rev-vdW-DF2": 0.534, "r²SCAN+rVV10": 0.487, "RPBE": 0.494}, {"member": "bare TiC(100)", "r²SCAN+rVV10": 0.222, "rev-vdW-DF2": 0.248, "RPBE": 0.238}, {"member": "bare TiN(100)", "note": "Its own record lists a doubt.", "r²SCAN+rVV10": 0.226, "rev-vdW-DF2": 0.084, "RPBE": 0.108}, {"member": "bare TiN(111), ending in Ti", "note": "Its own record lists a doubt.", "rev-vdW-DF2": 0.06, "r²SCAN+rVV10": 0.076, "RPBE": 0.062}, {"member": "bare WC(0001), ending in W", "r²SCAN+rVV10": 0.144, "rev-vdW-DF2": 0.055, "RPBE": 0.063}, {"member": "bare ZrN(100)", "note": "Its own record lists a doubt.", "r²SCAN+rVV10": 0.821, "rev-vdW-DF2": 0.584, "RPBE": 0.644}, {"member": "bare monoclinic ZrO₂(-111)", "note": "Its own record lists a doubt.", "r²SCAN+rVV10": 1.043, "rev-vdW-DF2": 0.959, "PBEsol": 1.078, "HSE06": 0.883}, {"member": "bare tetragonal W₂N(001), of the β-Mo₂N type", "note": "Its own record lists a doubt.", "rev-vdW-DF2": 0.723, "r²SCAN+rVV10": 0.958, "RPBE": 0.714}, {"member": "bare wurtzite ZnO(10-10)", "note": "Its own record lists a doubt, and the adatom is only metastable on the surface. A rearranged structure has an adsorption energy of -7.49 eV in r²SCAN+rVV10.", "r²SCAN+rVV10": 1.153, "rev-vdW-DF2": 1.202, "PBEsol": 1.219, "HSE06": 1.055}, {"member": "bare α-quartz SiO₂(0001), closed by siloxane bridges", "note": "Its own record lists a doubt.", "r²SCAN+rVV10": 0.1, "rev-vdW-DF2": 0.109, "PBEsol": 0.095, "HSE06": 0.01}, {"member": "bare β-Mo₂N(001)", "note": "Its own record lists a doubt.", "rev-vdW-DF2": 0.611, "r²SCAN+rVV10": 0.85, "RPBE": 0.612}, {"member": "bare θ-TaN(0001), ending in Ta", "note": "Its own record lists a doubt.", "rev-vdW-DF2": 0.103, "r²SCAN+rVV10": 0.122, "RPBE": 0.105}], "agreement": {"margin": 0.02, "all methods": {"on_each_member's_sign": {"agree": 17, "disagree": 0, "too_close_to_tell": 1}, "on_each_pair's_order": {"agree": 131, "disagree": 14, "too_close_to_tell": 8}}, "rev-vdW-DF2 against r²SCAN+rVV10": {"on_each_member's_sign": {"agree": 18, "disagree": 0}, "on_each_pair's_order": {"agree": 135, "disagree": 11, "too_close_to_tell": 7}, "mean_difference": -0.0814, "mean_absolute_difference_as_percent_of_the_mean_size": 16.3, "mean_absolute_difference_in_changes_between_members_as_percent_of_their_mean_size": 29.0}, "RPBE against r²SCAN+rVV10": {"on_each_member's_sign": {"agree": 11, "disagree": 0}, "on_each_pair's_order": {"agree": 50, "disagree": 2, "too_close_to_tell": 3}, "mean_difference": -0.0861, "mean_absolute_difference_as_percent_of_the_mean_size": 19.1, "mean_absolute_difference_in_changes_between_members_as_percent_of_their_mean_size": 26.6}, "PBEsol against r²SCAN+rVV10": {"on_each_member's_sign": {"agree": 7, "disagree": 0}, "on_each_pair's_order": {"agree": 18, "disagree": 2, "too_close_to_tell": 1}, "mean_difference": -0.0139, "mean_absolute_difference_as_percent_of_the_mean_size": 8.5, "mean_absolute_difference_in_changes_between_members_as_percent_of_their_mean_size": 31.2}, "HSE06 against r²SCAN+rVV10": {"on_each_member's_sign": {"agree": 6, "disagree": 0, "too_close_to_tell": 1}, "on_each_pair's_order": {"agree": 19, "disagree": 2}, "mean_difference": -0.0714, "mean_absolute_difference_as_percent_of_the_mean_size": 9.6, "mean_absolute_difference_in_changes_between_members_as_percent_of_their_mean_size": 22.0}}}, {"quantity": "barrier for hopping, in any other direction, in eV", "methods_and_checks": ["Plane-wave PAW in the DFT code. Sites and paths were searched on a learned potential that was corrected to each member's first method, and were converged in every semilocal one, while any hybrid's values are single points. A barrier for hopping is the highest saddle on the lowest route that was found from the adatom's lowest site to a copy of it, less that site's energy. On flat faces, mostly of metals, r²SCAN+rVV10's barriers have a median error of 26% against 87 measurements, which misses our mark of 20%. Only 9 of them weren't on metals."], "members": [{"member": "bare AlN(10-10)", "note": "Its own record lists a doubt.", "r²SCAN+rVV10": 2.689, "rev-vdW-DF2": 2.618, "PBEsol": 2.791, "HSE06": 2.577}, {"member": "bare GaAs(110)", "note": "Its own record lists a doubt.", "r²SCAN+rVV10": 2.029, "rev-vdW-DF2": 1.823, "PBEsol": 2.012, "HSE06": 1.965}, {"member": "bare GaN(10-10)", "note": "Its own record lists a doubt, and the adatom is only metastable on the surface. A rearranged structure has an adsorption energy of -6.55 eV in r²SCAN+rVV10.", "r²SCAN+rVV10": 2.892, "rev-vdW-DF2": 2.979, "PBEsol": 2.952, "HSE06": 2.968}, {"member": "bare NiAl(110)", "r²SCAN+rVV10": 0.733, "rev-vdW-DF2": 0.657, "RPBE": 0.576}, {"member": "bare RuAl(110)", "note": "Its own record lists a doubt.", "rev-vdW-DF2": 0.8, "r²SCAN+rVV10": 0.777, "RPBE": 0.706}, {"member": "bare monoclinic ZrO₂(-111)", "note": "Its own record lists a doubt.", "r²SCAN+rVV10": 1.286, "rev-vdW-DF2": 1.27, "PBEsol": 1.446, "HSE06": 1.342}, {"member": "bare α-quartz SiO₂(0001), closed by siloxane bridges", "note": "Its own record lists a doubt.", "r²SCAN+rVV10": 0.12, "rev-vdW-DF2": 0.112, "PBEsol": 0.127, "HSE06": 0.095}], "agreement": {"margin": 0.02, "all methods": {"on_each_member's_sign": {"agree": 7, "disagree": 0}, "on_each_pair's_order": {"agree": 21, "disagree": 0}}, "rev-vdW-DF2 against r²SCAN+rVV10": {"on_each_member's_sign": {"agree": 7, "disagree": 0}, "on_each_pair's_order": {"agree": 21, "disagree": 0}, "mean_difference": -0.0381, "mean_absolute_difference_as_percent_of_the_mean_size": 4.6, "mean_absolute_difference_in_changes_between_members_as_percent_of_their_mean_size": 8.5}, "PBEsol against r²SCAN+rVV10": {"on_each_member's_sign": {"agree": 5, "disagree": 0}, "on_each_pair's_order": {"agree": 10, "disagree": 0}, "mean_difference": 0.0624, "mean_absolute_difference_as_percent_of_the_mean_size": 3.8, "mean_absolute_difference_in_changes_between_members_as_percent_of_their_mean_size": 6.5}, "HSE06 against r²SCAN+rVV10": {"on_each_member's_sign": {"agree": 5, "disagree": 0}, "on_each_pair's_order": {"agree": 10, "disagree": 0}, "mean_difference": -0.0138, "mean_absolute_difference_as_percent_of_the_mean_size": 3.7, "mean_absolute_difference_in_changes_between_members_as_percent_of_their_mean_size": 7.1}, "RPBE against r²SCAN+rVV10": {"on_each_member's_sign": {"agree": 2, "disagree": 0}, "on_each_pair's_order": {"agree": 1, "disagree": 0}, "mean_difference": -0.114, "mean_absolute_difference_as_percent_of_the_mean_size": 15.1, "mean_absolute_difference_in_changes_between_members_as_percent_of_their_mean_size": 195.5}}}, {"quantity": "adsorption energy, in eV", "methods_and_checks": ["Plane-wave PAW in the DFT code. Sites and paths were searched on a learned potential that was corrected to each member's first method, and were converged in every semilocal one, while any hybrid's values are single points. An adsorption energy is from the clean slab and the free atom, and is negative where the atom binds. Against 26 measured adsorption energies of metal atoms, nearly all on metals, r²SCAN+rVV10's median error is 26% (0.53 eV; always guessing the measured median gives 15%), and it binds too strongly in 21. That misses our mark of 10%."], "members": [{"member": "bare AlN(10-10)", "note": "Its own record lists a doubt.", "r²SCAN+rVV10": -4.441, "rev-vdW-DF2": -4.293, "PBEsol": -4.564, "HSE06+D3(BJ)": -4.401}, {"member": "bare CoSi₂(111), ending in a Si–Co–Si trilayer", "r²SCAN+rVV10": -6.619, "rev-vdW-DF2": -6.067, "RPBE": -5.569}, {"member": "bare GaAs(110)", "note": "Its own record lists a doubt.", "r²SCAN+rVV10": -4.565, "rev-vdW-DF2": -4.325, "PBEsol": -4.7, "HSE06+D3(BJ)": -4.599}, {"member": "bare GaN(10-10)", "note": "Its own record lists a doubt, and the adatom is only metastable on the surface. A rearranged structure has an adsorption energy of -6.55 eV in r²SCAN+rVV10.", "r²SCAN+rVV10": -5.009, "rev-vdW-DF2": -4.995, "PBEsol": -5.084, "HSE06+D3(BJ)": -4.91}, {"member": "bare InP(110)", "note": "Its own record lists a doubt, and the adatom is only metastable on the surface. A rearranged structure has an adsorption energy of -5.00 eV in r²SCAN+rVV10.", "r²SCAN+rVV10": -4.864, "rev-vdW-DF2": -4.689, "PBEsol": -4.942, "HSE06+D3(BJ)": -4.847}, {"member": "bare MgO(100)", "note": "Its own record lists a doubt.", "r²SCAN+rVV10": -1.827, "rev-vdW-DF2": -1.762, "PBEsol": -1.92, "HSE06+D3(BJ)": -1.952}, {"member": "bare NiAl(110)", "r²SCAN+rVV10": -4.647, "rev-vdW-DF2": -4.425, "RPBE": -3.894}, {"member": "bare NiSi(010), in the setting Pnma, whose b is the shortest axis", "note": "Its own record lists a doubt, and the adatom is only metastable on the surface. A rearranged structure has an adsorption energy of -6.38 eV in r²SCAN+rVV10.", "r²SCAN+rVV10": -6.166, "rev-vdW-DF2": -5.864, "RPBE": -5.308}, {"member": "bare RuAl(110)", "note": "Its own record lists a doubt.", "rev-vdW-DF2": -5.687, "r²SCAN+rVV10": -5.827, "RPBE": -5.023}, {"member": "bare TiC(100)", "r²SCAN+rVV10": -3.744, "rev-vdW-DF2": -3.736, "RPBE": -3.06}, {"member": "bare TiN(100)", "note": "Its own record lists a doubt.", "r²SCAN+rVV10": -2.946, "rev-vdW-DF2": -2.925, "RPBE": -2.132}, {"member": "bare TiN(111), ending in Ti", "note": "Its own record lists a doubt.", "rev-vdW-DF2": -4.58, "r²SCAN+rVV10": -4.721, "RPBE": -4.101}, {"member": "bare WC(0001), ending in W", "r²SCAN+rVV10": -4.988, "rev-vdW-DF2": -4.545, "RPBE": -4.02}, {"member": "bare ZrN(100)", "note": "Its own record lists a doubt.", "r²SCAN+rVV10": -3.274, "rev-vdW-DF2": -3.11, "RPBE": -2.408}, {"member": "bare anatase TiO₂(101)", "note": "Its own record lists a doubt, and the adatom is only metastable on the surface. A rearranged structure has an adsorption energy of -6.28 eV in r²SCAN+rVV10.", "r²SCAN+rVV10": -6.175, "rev-vdW-DF2": -6.201, "PBEsol": -6.604, "HSE06+D3(BJ)": -5.411}, {"member": "bare cubic TaN(100), distorted", "note": "Its own record lists a doubt, and the adatom is only metastable on the surface.", "rev-vdW-DF2": -3.857, "r²SCAN+rVV10": -3.857, "RPBE": -3.062}, {"member": "bare monoclinic ZrO₂(-111)", "note": "Its own record lists a doubt.", "r²SCAN+rVV10": -3.474, "rev-vdW-DF2": -3.407, "PBEsol": -3.699, "HSE06+D3(BJ)": -3.52}, {"member": "bare tetragonal W₂N(001), of the β-Mo₂N type", "note": "Its own record lists a doubt.", "rev-vdW-DF2": -4.963, "r²SCAN+rVV10": -5.252, "RPBE": -4.218}, {"member": "bare wurtzite ZnO(10-10)", "note": "Its own record lists a doubt, and the adatom is only metastable on the surface. A rearranged structure has an adsorption energy of -7.49 eV in r²SCAN+rVV10.", "r²SCAN+rVV10": -5.021, "rev-vdW-DF2": -5.317, "PBEsol": -5.37, "HSE06+D3(BJ)": -4.731}, {"member": "bare α-Al₂O₃(0001)", "note": "Its own record lists a doubt, and the adatom is only metastable on the surface.", "r²SCAN+rVV10": -4.479, "rev-vdW-DF2": -4.162, "PBEsol": -4.194, "HSE06+D3(BJ)": -4.286}, {"member": "bare α-quartz SiO₂(0001), closed by siloxane bridges", "note": "Its own record lists a doubt.", "r²SCAN+rVV10": -0.305, "rev-vdW-DF2": -0.299, "PBEsol": -0.23, "HSE06+D3(BJ)": -0.436}, {"member": "bare β-Mo₂N(001)", "note": "Its own record lists a doubt.", "rev-vdW-DF2": -4.664, "r²SCAN+rVV10": -4.813, "RPBE": -3.847}, {"member": "bare β-Si₃N₄(0001)", "note": "Its own record lists a doubt, and the adatom is only metastable on the surface.", "r²SCAN+rVV10": -7.765, "rev-vdW-DF2": -7.026, "PBEsol": -7.523}, {"member": "bare θ-TaN(0001), ending in Ta", "note": "Its own record lists a doubt.", "rev-vdW-DF2": -5.201, "r²SCAN+rVV10": -5.501, "RPBE": -4.768}], "agreement": {"margin": 0.02, "all methods": {"on_each_member's_sign": {"agree": 24, "disagree": 0}, "on_each_pair's_order": {"agree": 262, "disagree": 12, "too_close_to_tell": 2}}, "rev-vdW-DF2 against r²SCAN+rVV10": {"on_each_member's_sign": {"agree": 24, "disagree": 0}, "on_each_pair's_order": {"agree": 266, "disagree": 8, "too_close_to_tell": 2}, "mean_difference": 0.174, "mean_absolute_difference_as_percent_of_the_mean_size": 4.4, "mean_absolute_difference_in_changes_between_members_as_percent_of_their_mean_size": 13.6}, "RPBE against r²SCAN+rVV10": {"on_each_member's_sign": {"agree": 13, "disagree": 0}, "on_each_pair's_order": {"agree": 74, "disagree": 3, "too_close_to_tell": 1}, "mean_difference": 0.842, "mean_absolute_difference_as_percent_of_the_mean_size": 17.6, "mean_absolute_difference_in_changes_between_members_as_percent_of_their_mean_size": 11.9}, "PBEsol against r²SCAN+rVV10": {"on_each_member's_sign": {"agree": 11, "disagree": 0}, "on_each_pair's_order": {"agree": 53, "disagree": 1, "too_close_to_tell": 1}, "mean_difference": -0.0823, "mean_absolute_difference_as_percent_of_the_mean_size": 4.4, "mean_absolute_difference_in_changes_between_members_as_percent_of_their_mean_size": 11.5}, "HSE06+D3(BJ) against r²SCAN+rVV10": {"on_each_member's_sign": {"agree": 10, "disagree": 0}, "on_each_pair's_order": {"agree": 42, "disagree": 2, "too_close_to_tell": 1}, "mean_difference": 0.107, "mean_absolute_difference_as_percent_of_the_mean_size": 4.3, "mean_absolute_difference_in_changes_between_members_as_percent_of_their_mean_size": 14.9}}}]}